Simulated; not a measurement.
{"formula": "BaTiF5", "space_group": "C2/c", "property": "electric field gradients and quadrupole couplings", "method": {"name": "r²SCAN+U (U = 1.4 eV on Ti)", "program": "dft", "known_error": "In our tests on 74 crystals, none a known magnet or with a U, 83 quadrupole couplings lay typically 10% from the measured ones, but small ones can be far off, and in four salts with nearly degenerate d orbitals Fe's Mössbauer splittings were mostly 1.6 to 3 times too large."}, "notes": ["The gradients are for atoms at rest. Vzz is the tensor's principal value of largest size. A coupling is the size of eQVzz/h, for the isotope's tabulated quadrupole moment Q (Stone, IAEA, INDC(NDS)-0833, 2021). A site's number counts its element's sites in the structure's order.", "The gradients are those of the magnetic state, whose order, uneven filling of the orbitals or slight distortion can give a site a gradient or an asymmetry that the structure's symmetry forbids. Where it makes a site's atoms differ, the largest is given. An NQR line leaves out the hyperfine field of that order, which would split it.", "The remaining notes are on the crystal's structure and ground state.", "In our tests on five chlorides and bromides, the gap in r²SCAN with a U was up to 1.5 eV too narrow. We have tested no fluoride, whose gap may be several eV too narrow.", "r²SCAN+U can choose the wrong magnetic order, or give one to a crystal that really has none.", "A U can give moments to a compound with one d electron that really has none, as it does the metal SrVO₃, and VO₂, whose ions really pair."], "caution": "The crystal's structure or ground state is in some doubt; see the notes after the results.", "values": {"sites": {"Ba": {"Vzz_1e21_V_per_m2": -2.43, "asymmetry": 0.2, "isotope": "137Ba", "quadrupole_coupling_size_MHz": 13.9, "highest_NQR_line_MHz": 6.98}, "Ti": {"Vzz_1e21_V_per_m2": -3.56, "asymmetry": 0.33, "Vzz_axis": "towards a neighbouring F", "isotope": "49Ti", "quadrupole_coupling_size_MHz": 21.3, "highest_NQR_line_MHz": 4.5}, "F1": {"Vzz_1e21_V_per_m2": 7.61, "asymmetry": 0.09}, "F2": {"Vzz_1e21_V_per_m2": 4.75, "asymmetry": 0.02}, "F3": {"Vzz_1e21_V_per_m2": 3.91, "asymmetry": 0.19}}}, "structure": {"cell": {"a": 9.796, "b": 7.132, "c": 8.162, "beta": 114.16}, "sites": [["Ba", "4e", 0, 0.4523, 0.25], ["Ti", "4a", 0, 0, 0], ["F", "4e", 0, 0.0615, 0.25], ["F", "8f", 0.0108, 0.2799, 0.9718], ["F", "8f", 0.2113, 0.017, 0.6058]], "relaxed_in": "r²SCAN+U (U = 1.4 eV on Ti)", "starting_structure": "a calculated one from the Alexandria database"}, "ground_state": {"method": "r²SCAN+U", "program": "dft", "energy_above_hull_meV_per_atom": 37, "magnetic_order": "antiferromagnetic"}, "notes_on_the_results": {"notes": ["The remaining notes are on the crystal's structure and ground state.", "The crystal lies 37 meV per atom above another structure of this formula, one from our own calculations in space group P2_12_12_1.", "The electrons with a U may settle in several states, and this is the lowest that a search found in this cell."]}, "run_times": {"this_property": ["r²SCAN+U single point with electric field gradients (14 atoms, 144 k-points, spin-polarised): 46 s on 16 vCPUs (AMD EPYC)."]}}